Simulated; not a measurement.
{"title": "SiH₂Cl* → SiH₂* + Cl*, at the two atoms of one dimer (Si–SiH₂Cl and Si–Cl) on Si(001)-2×1, strained by −3.0% in its plane", "sort": "decomposition of an adsorbed fragment", "process": "epitaxy on Si from the vapour, or its doping, pretreatment or contamination", "equation": "SiH₂Cl* → SiH₂* + Cl*", "surface": "Si(001)-2×1, strained by −3.0% in its plane: rows of dimers, eight to a cell. It is clean but for the reacting site. The site is the two atoms of one dimer (Si and Si), of which the first bears SiH₂Cl and the second Cl. In the equation, * marks a group on the surface.", "series": [{"series": "decomposition of an adsorbed fragment, as the strain changes (reaction: SiH₂Cl* → SiH₂* + Cl*; crystal: Si; face: (001)-2×1; cover of the other sites: none; other atom's group: Cl; at the two atoms of one dimer (Si–SiH₂Cl and Si–Cl))", "what_changes": "the strain", "here": "strained by −3.0% in its plane"}, {"series": "decomposition of an adsorbed fragment, as the reaction changes (crystal: Si; face: (001)-2×1; cover of the other sites: none; other atom's group: Cl; strain: strained by −3.0% in its plane; at the two atoms of one dimer (Si–SiH₂Cl and Si–Cl))", "what_changes": "the reaction", "here": "SiH₂Cl* → SiH₂* + Cl*"}, {"series": "decomposition of an adsorbed fragment, as the crystal changes (reaction: SiH₂Cl* → SiH₂* + Cl*; face: (001)-2×1; cover of the other sites: none; site: the two atoms of one dimer; other atom's group: Cl; strain: strained by −3.0% in its plane)", "what_changes": "the crystal", "here": "Si, at the two atoms of one dimer (Si–SiH₂Cl and Si–Cl)"}], "method": {"slab": "The slab has 7 atomic layers, and was built, before its strain, at the bulk's r²SCAN+rVV10 lattice constants. Its lowest two layers are held, as is the underside's ending of H. The top's reconstruction and cover were chosen, and weren't tested against others. For this record DFT relaxed all but the 64 held atoms of the slab's 149 (Si₁₁₃H₃₄Cl₂), in a periodic cell of 14.91 by 14.91 Å at 90° (2.22 nm²) that is 25 Å high.", "dft": "Plane-wave PAW DFT in our DFT code, with a cutoff of 510 eV (around which the plane waves fade out), the single k-point (0.25, 0.25), Gaussian smearing of 0.02 eV and a dipole correction. Structures were converged on r²SCAN+rVV10's own forces, to 0.03 eV/Å unless a doubt says otherwise, by our optimiser, in which a learned potential only chooses the next point. Each energy is then a single point with a search for lower electronic states, magnetic ones included. The values in HSE06-D3(BJ), rev-vdW-DF2 and RPBE are such single points on r²SCAN+rVV10's structures, and not those methods' own minima or saddles. RPBE has no dispersion term, so can put a state that dispersion binds, as it does a large adsorbed molecule, far too high.", "search": "Paths were searched with the potential PET-MAD (PET-MAD-S 1.6, learned from r²SCAN without spin), with D3(BJ) added. From 13 choices of reacting atoms it relaxed 103 poses with the bonds half made, tried to climb from 16 of them to saddles, and drove the bonds from 10 other starts, and found 9 paths, repeats included. The choices were of these sorts: the group's Cl moves to a surface Si atom that is two bonds from its site, and its Si atom bonds to a surface Si atom that is bonded to its site; the group's Cl moves to a surface Si atom that is two bonds from its site, and its Si atom bonds to a surface Si atom that is two bonds from its site; the group's Cl moves to a surface Si atom that is two bonds from its site, and its Si atom bonds to a surface Si atom that is three or more bonds from its site; the group's Cl moves to a surface Si atom that is three or more bonds from its site, and its Si atom bonds to a surface Si atom that is bonded to its site; the group's Cl moves to a surface Si atom that is three or more bonds from its site, and its Si atom bonds to a surface Si atom that is two bonds from its site; the group's Cl moves to a surface Si atom that is three or more bonds from its site, and its Si atom bonds to a surface Si atom that is three or more bonds from its site. 2 of the lowest paths were then tried in DFT. The record gives one that runs downhill from the gas if there is one, and otherwise the lowest, preferring those without side reactions. Each saddle has a negative curvature in DFT, and was followed down on both sides. A lower path, or another reaction altogether, may exist.", "zero_point_terms": "They are harmonic, from the vibrations of 13 atoms at and around the reacting bonds, with all the others held. Each is for r²SCAN+rVV10's own states, and needn't suit a method whose value is between others.", "warnings": "The optimiser's points go through the program's interface for dynamics, which can warn of a trajectory's energy whenever the search jumps to an unrelated structure. A real change of electronic state at a given structure shows against its single point, and is then listed as a doubt."}, "known_errors": ["This sort of step missed our check against measurements. Against a barrier that we estimated from the measured lifetime of SiH₃ on Si(001) and an assumed prefactor, with zero-point terms added and the lowest of our mechanisms, r²SCAN+rVV10 was 0.34 eV too low (36% of its size). On the same structures the error was 0.34 eV (37%) in HSE06-D3(BJ), 0.53 eV (56%) in rev-vdW-DF2, 0.40 eV (43%) in RPBE.", "In 94 random steps of this kind, a second search with two to four times the tries found a path more than 0.1 eV lower, or one with no barrier, in 6, where barriers averaged 1.0 eV. Six slower ones hadn't ended, and neither search can find a mechanism that wasn't among its routes.", "On our structures, mostly of non-metals, VASP's single points repeated 133 of r²SCAN+rVV10's barriers to 0.008 eV on average (1% of their mean size), and 159 reaction energies to 0.012 eV (1%). A finer k-mesh moved such values by under 0.01 eV on average (under 1%), and by 0.17 eV at most.", "Energies are electronic ones, extrapolated to no smearing, with no zero-point, thermal or entropy terms and no spin–orbit coupling. They hold for this slab and coverage, and the slab's size wasn't varied for this case."], "doubts": ["Some of these results are doubtful; see the notes after them."], "reacting_bonds": {"site_and_mechanism": "the group's Cl moves to a surface Si atom that is three or more bonds from its site, and its Si atom bonds to a surface Si atom that is two bonds from its site", "bonds_to_form": ["Cl147–Si10", "Si146–Si15"], "bonds_to_break": ["Si146–Cl147"]}, "outcome": "One saddle was found on the path.", "values": [{"quantity": "barrier", "definition": "The energy of the saddle less that of the surface before the step.", "eV": {"r²SCAN+rVV10": 0.4, "HSE06-D3(BJ)": 0.34, "rev-vdW-DF2": 0.36, "RPBE": 0.6}, "agreement": "The slab's 3 methods with dispersion span 0.06 eV, or 15% of r²SCAN+rVV10's value.", "zero_point_term_to_add_eV": {"r²SCAN+rVV10": -0.01}}, {"quantity": "reverse barrier", "definition": "The energy of the saddle less that of the path's end.", "eV": {"r²SCAN+rVV10": 0.93, "HSE06-D3(BJ)": 0.79, "rev-vdW-DF2": 0.56, "RPBE": 0.73}, "agreement": "The slab's 3 methods with dispersion span 0.37 eV, or 40% of r²SCAN+rVV10's value.", "zero_point_term_to_add_eV": {"r²SCAN+rVV10": -0.02}}, {"quantity": "reaction energy", "definition": "The energy of the path's end less that of the surface before the step. It's negative where the step releases energy. The product is the minimum in which this path ends, relaxed again from a start with unpaired spins, and may not be the lowest.", "eV": {"r²SCAN+rVV10": -0.53, "HSE06-D3(BJ)": -0.45, "rev-vdW-DF2": -0.2, "RPBE": -0.13}, "agreement": "The slab's 3 methods with dispersion agree on the sign, and span 0.33 eV, or 62% of r²SCAN+rVV10's value. RPBE, without dispersion, has the same sign as r²SCAN+rVV10.", "zero_point_term_to_add_eV": {"r²SCAN+rVV10": 0.01}}, {"quantity": "reaction energy to the lowest product found", "definition": "The same equation's energy, to the lowest product of a separate search over sites and conformers, which a learned potential proposed and DFT relaxed. No path to that product was calculated. This case's series take this value. Its route or site, before it relaxed: the group's Cl moves to a surface Si atom that is three or more bonds from its site, and its Si atom bonds to a surface Si atom that is two bonds from its site. In it Si7 is bonded to Si23, Si19, Si8 and Si146; Si8 is bonded to Cl147, Si20, Si24 and Si7; Si146 is bonded to H148, H149, Si11 and Si7; Cl147 is bonded to Si8.", "eV": {"r²SCAN+rVV10": -0.86, "HSE06-D3(BJ)": -0.83, "rev-vdW-DF2": -0.74, "RPBE": -0.7}, "agreement": "The slab's 3 methods with dispersion agree on the sign, and span 0.12 eV, or 14% of r²SCAN+rVV10's value. RPBE, without dispersion, has the same sign as r²SCAN+rVV10."}], "rate_constants": {"about": "log₁₀ of rates in s⁻¹ over one saddle at one site, by harmonic transition-state theory. Each takes its method's energies, and r²SCAN+rVV10's quantum vibrations of the atoms that the zero-point terms cover, with those under 50 cm⁻¹ raised to that. The spread is that of the methods with dispersion. It isn't the whole error, since tunnelling, other paths, anharmonic motion and the other atoms' entropy are left out. None is given where a barrier is too low for the theory, or from a molecule that the method binds by under 3kT. They haven't been checked against measurements, and aren't rates of growth or etching.", "tables": [{"of": "From the surface before the step over the saddle.", "rates": [{"celsius": 400, "log10_per_second": {"r²SCAN+rVV10": 8.6, "HSE06-D3(BJ)": 9.1, "rev-vdW-DF2": 8.9, "RPBE": 7.2}, "spread_in_decades": 0.5}, {"celsius": 600, "log10_per_second": {"r²SCAN+rVV10": 9.3, "HSE06-D3(BJ)": 9.7, "rev-vdW-DF2": 9.5, "RPBE": 8.2}, "spread_in_decades": 0.4}, {"celsius": 800, "log10_per_second": {"r²SCAN+rVV10": 9.7, "HSE06-D3(BJ)": 10.0, "rev-vdW-DF2": 9.9, "RPBE": 8.8}, "spread_in_decades": 0.3}, {"celsius": 1000, "log10_per_second": {"r²SCAN+rVV10": 10.0, "HSE06-D3(BJ)": 10.3, "rev-vdW-DF2": 10.2, "RPBE": 9.3}, "spread_in_decades": 0.3}]}, {"of": "Backwards from the path's end over the saddle.", "rates": [{"celsius": 400, "log10_per_second": {"r²SCAN+rVV10": 5.7, "HSE06-D3(BJ)": 6.7, "rev-vdW-DF2": 8.4, "RPBE": 7.2}, "spread_in_decades": 2.7}, {"celsius": 600, "log10_per_second": {"r²SCAN+rVV10": 7.3, "HSE06-D3(BJ)": 8.0, "rev-vdW-DF2": 9.4, "RPBE": 8.4}, "spread_in_decades": 2.1}, {"celsius": 800, "log10_per_second": {"r²SCAN+rVV10": 8.3, "HSE06-D3(BJ)": 8.9, "rev-vdW-DF2": 10.0, "RPBE": 9.2}, "spread_in_decades": 1.7}, {"celsius": 1000, "log10_per_second": {"r²SCAN+rVV10": 8.9, "HSE06-D3(BJ)": 9.5, "rev-vdW-DF2": 10.4, "RPBE": 9.7}, "spread_in_decades": 1.5}]}]}, "notes": ["The search met a form of the surface 0.03 eV below the one that it began from, and energies count from the lower. A state that doesn't share that form may be too high by about as much.", "HSE06-D3(BJ)'s values are less sure, since the program warned of the surface before the step, the saddle and the path's end (dispersion reference change)."], "states": {"about": "All of these are r²SCAN+rVV10's, unless a key names another method. An atom's number is its place in the cell, and a bonded neighbour is any atom within about 1.3 times the sum of the covalent radii, which at a saddle can be a mere contact. Energies count from the surface before the step, with any arriving gas far away. An imaginary wavenumber is from DFT's curvature along a direction that the optimiser's model gave, so its size is a lower limit. Stiff vibrations are the harmonic ones above 1300 cm⁻¹, of the atoms around the reacting bonds alone. Bader's charges are left out where their basins were doubtful, and on a slab with covalent bonds between like atoms, where their signs can mislead. Löwdin's are on another scale, and are too positive by the electrons that their orbitals miss, as their mean shows. Atoms' moments are Hirshfeld's. A slab's gap and edges are those of the whole thin slab at its k-points, surface states and underside included, so they aren't the material's own. Those points omit Γ, so they can overstate even the slab's gap, and serve only to compare states. The dipole is the whole cell's, and is positive where its positive end is on top.", "in_order": [{"state": "the surface before the step", "is": "a minimum", "energy_eV": 0.0, "lengths_Å": {"Cl147–Si10": 3.44, "Si146–Si15": 4.73, "Si146–Cl147": 2.08}, "stiff_vibrations_per_cm": [2217, 2235], "bonded_neighbours_Å": {"Si10": "Si22 2.30, Si26 2.30, Si9 2.35", "Si15": "Si31 2.30, Si27 2.31, Si16 2.33", "Si146": "H149 1.48, H148 1.48, Cl147 2.08, Si11 2.33", "Cl147": "Si146 2.08"}, "loewdin_charges_e": {"Si10": 0.27, "Si15": 0.25, "Si146": 0.65, "Cl147": -0.25, "mean of all atoms": 0.04}, "gap_eV": {"r²SCAN+rVV10": 0.92, "HSE06-D3(BJ)": 1.33}, "band_edges_from_the_vacuum_eV": {"r²SCAN+rVV10": {"highest_filled": -5.46, "lowest_empty": -4.54}, "HSE06-D3(BJ)": {"highest_filled": -5.66, "lowest_empty": -4.33}}, "dipole_e_Å": -0.28}, {"state": "the path's start", "is": "a minimum", "energy_eV": 0.02, "lengths_Å": {"Cl147–Si10": 3.39, "Si146–Si15": 4.23, "Si146–Cl147": 2.09}}, {"state": "the saddle", "is": "a saddle", "energy_eV": 0.4, "lengths_Å": {"Cl147–Si10": 2.3, "Si146–Si15": 3.0, "Si146–Cl147": 2.42}, "angles_deg": {"Si146–Cl147–Si10": 111, "Cl147–Si146–Si15": 154}, "imaginary_wavenumber_per_cm": 142, "stiff_vibrations_per_cm": [2198, 2241], "bonded_neighbours_Å": {"Si10": "Cl147 2.30, Si22 2.32, Si26 2.32, Si9 2.46", "Si15": "Si16 2.34, Si27 2.37, Si31 2.38", "Si146": "H149 1.48, H148 1.48, Si11 2.36, Cl147 2.42", "Cl147": "Si10 2.30, Si146 2.42"}, "loewdin_charges_e": {"Si10": 0.3, "Si15": -0.14, "Si146": 0.53, "Cl147": -0.15, "mean of all atoms": 0.04}, "gap_eV": {"r²SCAN+rVV10": 0.83, "HSE06-D3(BJ)": 1.21}, "dipole_e_Å": -0.18}, {"state": "the path's end", "is": "a minimum", "energy_eV": -0.53, "lengths_Å": {"Cl147–Si10": 2.08, "Si146–Si15": 2.38, "Si146–Cl147": 4.01}, "stiff_vibrations_per_cm": [2174, 2200], "bonded_neighbours_Å": {"Si10": "Cl147 2.08, Si22 2.33, Si26 2.34, Si9 2.39", "Si15": "Si27 2.34, Si31 2.37, Si16 2.38, Si146 2.38", "Si146": "H149 1.49, H148 1.49, Si15 2.38, Si11 2.40", "Cl147": "Si10 2.08"}, "loewdin_charges_e": {"Si10": 0.38, "Si15": 0.02, "Si146": 0.36, "Cl147": -0.23, "mean of all atoms": 0.04}, "moments_muB": {"cell": 0.0, "Si16": -0.59, "Si9": 0.57}, "gap_eV": {"r²SCAN+rVV10": 0.75, "HSE06-D3(BJ)": 1.08}, "dipole_e_Å": -0.27}]}, "structures": {"about": "Positions in Å of the reacting groups and the atoms that hold them, with the vacuum along +z. The slab is periodic in its plane, so two bonded atoms may be printed a cell apart. The minima and saddles are r²SCAN+rVV10's.", "the path's start": "Si9 0.55 7.45 15.53; Si10 2.77 7.46 14.74; Si11 8.02 7.46 15.16; Si15 7.95 11.17 15.50; Si16 10.14 11.23 14.73; Si22 3.63 5.47 13.96; Si26 3.64 9.45 13.97; Si27 7.55 9.40 13.96; Si31 7.54 12.93 13.98; Si146 7.16 7.44 17.33; Cl147 5.08 7.25 17.19; H148 7.64 6.29 18.13; H149 7.42 8.71 18.06", "the saddle": "Si9 0.69 7.46 15.62; Si10 3.08 7.45 15.02; Si11 7.90 7.55 15.08; Si15 7.98 11.00 15.41; Si16 10.21 11.22 14.72; Si22 3.61 5.49 13.92; Si26 3.65 9.43 13.95; Si27 7.59 9.40 13.71; Si31 7.48 12.88 14.05; Si146 6.45 8.69 16.55; Cl147 4.47 7.31 16.85; H148 6.60 8.89 18.01; H149 5.55 9.66 15.89", "the path's end": "Si9 0.75 7.46 15.16; Si10 3.14 7.44 15.15; Si11 8.07 7.63 15.20; Si15 8.18 10.97 15.21; Si16 10.55 11.16 15.14; Si22 3.62 5.49 13.96; Si26 3.68 9.40 14.00; Si27 7.64 9.32 13.65; Si31 7.50 12.93 14.07; Si146 7.31 9.33 16.71; Cl147 3.85 7.35 17.10; H148 7.67 9.32 18.15; H149 5.83 9.41 16.56"}, "notes_on_the_results": {"doubts": ["A further relaxation, which began with an unpaired electron on each lone dangling bond, lowered the path's end by 0.19 eV in r²SCAN+rVV10, and the values use that form. The way to it wasn't calculated, and any other state with two such bonds may be too high by about as much.", "The program warned of the lowest product in HSE06-D3(BJ) (dispersion reference change)."]}, "run_times": ["relaxations with the learned potential PET-MAD and D3(BJ) (149 atoms): 57 s on 8 vCPUs (Intel Xeon).", "r²SCAN+rVV10 relaxation in our DFT code, with the learned potential PET-MAD choosing the steps, 18 runs (149 to 151 atoms): 44 to 546 s each on 16 vCPUs (AMD EPYC, Intel Xeon).", "r²SCAN+rVV10 single point in our DFT code, with a search for lower electronic states, 22 runs (149 atoms): 116 to 804 s each on 16 vCPUs (AMD EPYC, AMD EPYC 9755, Intel Xeon).", "search for the step's paths with the learned potential PET-MAD and D3(BJ) (149 atoms): 2,360 s on 16 vCPUs (Intel Xeon).", "r²SCAN+rVV10 search for saddles and their ends in our DFT code, with the learned potential PET-MAD choosing the steps, 2 runs (149 atoms): 706 to 3,192 s each on 16 vCPUs (AMD EPYC, Intel Xeon).", "rev-vdW-DF2 single point in our DFT code, with a search for lower electronic states, 2 runs (149 atoms): 104 to 111 s each on 16 vCPUs (AMD EPYC, Intel Xeon).", "RPBE single point in our DFT code, with a search for lower electronic states, 2 runs (149 atoms): 70 to 72 s each on 16 vCPUs (AMD EPYC, Intel Xeon).", "HSE06-D3(BJ) single point in our DFT code, with a search for lower electronic states (149 atoms): 23 s on one H100.", "rev-vdW-DF2 single points on 2 structures in our DFT code, with a search for lower electronic states, 2 runs (149 atoms): 181 to 215 s each on 16 vCPUs (AMD EPYC).", "RPBE single points on 2 structures in our DFT code, with a search for lower electronic states, 2 runs (149 atoms): 167 to 245 s each on 16 vCPUs (AMD EPYC, Intel Xeon).", "HSE06-D3(BJ) single points on 2 structures in our DFT code, with a search for lower electronic states (149 atoms): 3,608 s on 16 vCPUs (Intel Xeon).", "r²SCAN+rVV10 force constants by finite differences in our DFT code, 5 runs (149 atoms): 601 to 5,825 s each on 16 vCPUs (AMD EPYC, Intel Xeon).", "HSE06-D3(BJ) single points on 2 structures in our DFT code, with a search for lower electronic states (149 atoms): 58 s on one H100.", "search for the lowest product with the learned potential PET-MAD and D3(BJ) (149 atoms): 459 s on 16 vCPUs (AMD EPYC).", "HSE06-D3(BJ) single point in our DFT code, with a search for lower electronic states (149 atoms): 745 s on 16 vCPUs (AMD EPYC)."]}